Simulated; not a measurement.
{"formula": "Bi2PdO4", "space_group": "P4/ncc", "property": "Seebeck coefficient against doping and temperature", "of": {"carriers": "holes"}, "method": {"name": "Boltzmann equation at a constant relaxation time, on r²SCAN's bands with spin–orbit coupling", "program": "The DFT code and BoltzTraP2 26.3.1", "known_error": "In our tests on 18 doped crystals with gaps under 1 eV in r²SCAN, it missed 76 measured coefficients by 24 μV/K in the median, and nine in ten by under 100. Our checks add no k-points between the lines that a note describes, so a value can occasionally be off by several times what they show, above all where many bands cross near an edge, as in a supercell."}, "notes": ["Each mass is that of one parabolic band with as many holes and the same conductivity or Seebeck coefficient. Those are of the holes alone, and count the undoped crystal's own among them.", "While one sign of carrier conducts, the coefficient depends on how the relaxation time changes with energy, and not on its length. The second set of values has scattering in proportion to the density of states, which in doped crystals missed measurements by more, nearly always falling short, and sometimes had the wrong sign.", "The highest power factor is sought among the dopings of 10¹⁷ to 10²¹ per cm³ that give the coefficient the carriers' own sign, and leave the Fermi level within 0.5 eV of the gap.", "Doping only moves the Fermi level in the static crystal's bands, which is crude at 10²¹ per cm³. Phonon drag and polarons are left out, and whether the crystal can be so doped or so heated isn't calculated."], "caution": "Some of these results are doubtful; see the notes after them.", "structure": {"origin_choice": 2, "cell": {"a": 8.654, "c": 5.948}, "sites": [["Bi", "8f", 0.0787, 0.9213, 0.25], ["Pd", "4c", 0.25, 0.25, 0.0811], ["O", "16g", 0.0432, 0.1406, 0.0879]], "relaxed_in": "r²SCAN", "starting_structure": "a measured one from the Crystallography Open Database"}, "values": {"net_doping_per_cm3": [1e+18, 1e+19, 1e+20, 1e+21], "seebeck_coefficient_microvolt_per_K": {"300 K": [218, 474, 294, 79], "600 K": [20, 75, 271, 114], "900 K": [10, 23, 132, 130]}, "seebeck_coefficient_with_scattering_by_density_of_states_microvolt_per_K": {"300 K": [-246, 412, 324, 104], "600 K": [-137, -104, 210, 145], "900 K": [-62, -53, 55, 159]}, "seebeck_coefficient_by_axis_microvolt_per_K": {"a": {"300 K": [-442, 215, 285, 64], "600 K": [-306, -308, -138, 80], "900 K": [-264, -266, -268, 32]}, "c": {"300 K": [481, 488, 294, 80], "600 K": [248, 281, 307, 115], "900 K": [197, 205, 247, 133]}}, "conductivity_over_relaxation_time_1e18_per_ohm_m_s": {"300 K": [0.067, 0.25, 2.5, 27], "600 K": [1.4, 1.4, 2.9, 27], "900 K": [4.7, 4.7, 5.3, 27]}, "conductivity_over_relaxation_time_by_axis_1e18_per_ohm_m_s": {"a": {"300 K": [0.028, 0.019, 0.15, 1.5], "600 K": [0.89, 0.76, 0.35, 1.3], "900 K": [2.9, 2.7, 1.8, 1.3]}, "c": {"300 K": [0.14, 0.72, 7.1, 78], "600 K": [2.5, 2.8, 8.1, 78], "900 K": [8.4, 8.6, 12, 77]}}, "undoped_seebeck_coefficient_microvolt_per_K": {"300 K": 6, "600 K": 14, "900 K": 8}, "undoped_seebeck_coefficient_with_scattering_by_density_of_states_microvolt_per_K": {"300 K": -341, "600 K": -141, "900 K": -63}, "undoped_seebeck_coefficient_by_axis_microvolt_per_K": {"a": {"300 K": -464, "600 K": -305, "900 K": -263}, "c": {"300 K": 357, "600 K": 244, "900 K": 196}}, "undoped_conductivity_over_relaxation_time_1e18_per_ohm_m_s": {"300 K": 0.064, "600 K": 1.4, "900 K": 4.7}, "undoped_conductivity_over_relaxation_time_by_axis_1e18_per_ohm_m_s": {"a": {"300 K": 0.041, "600 K": 0.9, "900 K": 2.9}, "c": {"300 K": 0.11, "600 K": 2.5, "900 K": 8.3}}, "undoped_carriers_of_each_sign_per_cm3": {"300 K": 1.1e+18, "600 K": 2.5e+19, "900 K": 8.2e+19}, "fermi_level_below_the_valence_band_top_eV": {"300 K": [-0.15, -0.1, -0.04, 0.07], "600 K": [-0.18, -0.17, -0.1, 0.06], "900 K": [-0.19, -0.19, -0.14, 0.05]}, "conductivity_mass_in_electron_masses": {"300 K": [1.2, 1.1, 1.1, 1.0], "600 K": [1.1, 1.1, 1.1, 1.1], "900 K": [1.1, 1.1, 1.1, 1.1]}, "seebeck_mass_in_electron_masses": {"300 K": [4.7, 4.7, 4.5, 2.8], "600 K": [3.0, 3.0, 2.9, 2.1], "900 K": [2.2, 2.2, 2.2, 1.7]}, "highest_power_factor_over_relaxation_time_1e10_W_per_m_K2_s": {"300 K": 29, "600 K": 43, "900 K": 48}, "doping_at_that_power_factor_per_cm3": {"300 K": 4e+20, "600 K": 5e+20, "900 K": 7e+20}, "seebeck_coefficient_at_that_power_factor_microvolt_per_K": {"300 K": 180, "600 K": 179, "900 K": 158}, "gap_of_these_bands_eV": 0.24}, "ground_state": {"method": "r²SCAN", "program": "dft", "energy_above_hull_meV_per_atom": 0, "magnetic_order": "none"}, "notes_on_the_results": {"notes": ["The undoped crystal's own electrons and holes change the coefficient by 10 μV/K or more up to 10¹⁹ per cm³ at 300 K, up to 10²⁰ at 600 K and up to 10²⁰ at 900 K, and the second set's often at heavier doping and lower temperature too. Those values hang on the gap, and on giving electrons and holes the same relaxation time. r²SCAN usually makes a gap too narrow. HSE06 gives these bands a gap of 1.43 eV.", "The bands have a gap of 0.24 eV, against a gap of 0.26 eV without spin–orbit coupling.", "Within 0.3 eV of their top, the valence bands have maxima at X (one valley, shared by 2 bands). Valleys with a barrier of under 15 meV between them count as one. Where two bands cross, the interpolation can make the crossing look like a valley.", "The sums count the calculated bands' states within 1.2 eV of the band edges, with BoltzTraP2's limit on the Fermi function's argument (fd._FD_XMAX) set to 60. For the second set, our script finds the mean squared velocity at each energy in bins of 0.005 meV, on up to eight randomly shifted k-meshes.", "BoltzTraP2 interpolated the bands from 372 k-points that symmetry leaves distinct, and misses further points near the edges by about 1 meV. The crystal's lattice planes lie up to 8.7 Å apart, so each k-point near a band edge was put on a line of 12 across the zone, at right angles to those planes. As a check, the sums were repeated with lines of half as many, and on a coarser mesh of the interpolated bands, each time with other random shifts. That changes the given tables of Seebeck coefficients and conductivities by 1% or less, with a coefficient's size taken as at least 86 μV/K and at most 500.", "The undoped values hang on the gap, and the coefficient above all on the assumption that electrons and holes have the same relaxation time. At 300, 600 and 900 K the two sets disagree even in its sign, so the bands alone don't settle it.", "The values without an axis are for grains of all orientations side by side. It can conduct under 5% as well in the plane of a and b as it does at best, so the coefficient there is of little use, and a few carriers of the other sign can set it.", "The remaining notes are on the crystal's structure and ground state.", "The ground state's band edges weren't searched for again with spin–orbit coupling, so its gap with that may be too wide.", "In r²SCAN, a gap as narrow as this crystal's is often half the real one, or less."]}, "run_times": {"this_property": ["r²SCAN+SOC single point with band energies, 3 runs (28 atoms, 54 k-points): from 55 s (bands at 18 k-points) to 2.8 min (bands at 139 k-points) on 16 vCPUs (AMD EPYC), summing to 5.2 min.", "r²SCAN+SOC single point with band energies, 2 runs (28 atoms, 54 k-points, bands at 84 k-points): 3.5 to 3.6 min each on 16 vCPUs (Intel Xeon).", "BoltzTraP2, band interpolation and Boltzmann transport, 3 runs (28 atoms, 9 bands): from 18 s (291 irreducible k-points) to 47 s (372 irreducible k-points) on 4 vCPUs (AMD EPYC), summing to 83 s.", "BoltzTraP2, band interpolation and search for valleys (28 atoms, 9 bands, 210 irreducible k-points): 3 s on 4 vCPUs (AMD EPYC).", "Together these used 3.4 vCPU-hours."]}}